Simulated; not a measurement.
{"formula": "Ca4Al2Si2O11", "space_group": "C2", "property": "large polarons", "method": {"name": "r²SCAN, by Fröhlich's model and Feynman's solution of it, from the band masses, the Born charges and the vibrations at Γ", "program": "dft", "known_error": "In our tests on six simple semiconductors and halides, the electrons' coupling lay within 20% of the value that follows from measurements in five (listed by Devreese, arXiv:cond-mat/0004497) and was half of it in CuCl (whose measured phonon we took from memory), and holes, edges of d or f bands and compounds of Pb, Bi or Po weren't tested."}, "notes": ["Masses are in electron masses, at the polar phonons' energy from each band edge, and α is the Fröhlich coupling. The model leaves out short-range forces, which can trap a carrier whatever its α.", "Here k is in the reciprocal vectors of the cell that is given.", "The remaining notes are on the crystal's structure and ground state.", "The gap in r²SCAN is typically 20 to 30% too narrow, by our tests."], "caution": "Some of these results are doubtful; see the notes after them.", "structure": {"cell": {"a": 9.146, "b": 5.206, "c": 9.125, "beta": 109.52}, "sites": [["Ca", "2a", 0, 0, 0], ["Ca", "2b", 0, 0.5685, 0.5], ["Ca", "4c", 0.2382, 0.5061, 0.2215], ["Al", "4c", 0.1277, 0.507, 0.8793], ["Si", "4c", 0.1095, 0.0157, 0.3389], ["O", "2a", 0, 0.5334, 0], ["O", "4c", 0.0163, 0.7931, 0.7535], ["O", "4c", 0.0203, 0.2893, 0.2812], ["O", "4c", 0.1662, 0.9541, 0.5193], ["O", "4c", 0.2249, 0.2251, 0.9906], ["O", "4c", 0.2483, 0.9957, 0.2622]], "relaxed_in": "r²SCAN", "starting_structure": "a calculated one from the Materials Cloud three-dimensional crystals database, as copied in the data set Massive Atomic Diversity"}, "values": {"electron_frohlich_coupling": 2.58, "electron_polaron_binding_meV": 183, "electron_polaron_mass_m_e": 0.87, "hole_frohlich_coupling": null, "hole_polaron_binding_meV": null, "hole_polaron_mass_m_e": null, "mean_longitudinal_polar_phonon_meV": 68}, "ground_state": {"method": "r²SCAN", "program": "dft", "energy_above_hull_meV_per_atom": 34, "magnetic_order": "none"}, "notes_on_the_results": {"notes": ["ε∞ is 3.21 and ε₀ is 15.6, and 1/ε∞ − 1/ε₀, as a mean over directions, is 0.246. The longitudinal polar modes that screen most lie between 31 and 118 meV. One mean stands for them only roughly.", "Electrons, at Γ: the conductivity mass is 0.51, and α uses ⟨√m⟩² = 0.52. Summed over the polar modes, α is 2.58, and with a mean phonon of 68 meV the length √(ħ/2mω) is 10.4 Å. The polaron is bound by 183 meV, and its mass is 0.87.", "Holes, at a point near k = (0, 0.06, 0.5): the conductivity mass is 3.4, and α uses ⟨√m⟩² = 7.2. Summed over the polar modes, α is 9.51, and with a mean phonon of 69 meV the length √(ħ/2mω) is 2.8 Å. The polaron is bound by 859 meV, and its mass is 1400. With the band's anisotropy, the coupling is taken to add to the polaron's mass as α = 12.95 would in a round band. By direction and band, the masses run from about 1.9 to 33 or more, so one mass stands for them only roughly. The polaron's binding and mass are unsure, since so strongly coupled a carrier may well trap itself and hop, which a large polaron's model doesn't describe. None of these numbers for the holes counts as a value, since in r²SCAN another valley at the zone-boundary point k = (1, 0, 0), or a flat stretch of the band, lies within 0.05 eV of their edge, and the model leaves that out."]}, "run_times": {"this_property": ["r²SCAN DFPT Γ-point phonons, permittivity and Born charges with their ground state (19 atoms, 64 k-points, further k-points of its own for the field's response): 36 s on 16 vCPUs (AMD EPYC).", "r²SCAN single point with band energies (19 atoms, 64 k-points, bands at 105 k-points): 11 s on 16 vCPUs (AMD EPYC).", "r²SCAN single point with band energies, 3 runs (19 atoms, 64 k-points): from 15 s (bands at 5 k-points) to 66 s (bands at 196 k-points) on 4 vCPUs (Intel Xeon), summing to 1.7 min.", "Together these used 19 vCPU-minutes."]}}